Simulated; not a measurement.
{"formula": "CeN", "space_group": "Fm-3m", "property": "a lanthanide's 4f levels, the gap with them, and whether a valence holds", "method": {"name": "r²SCAN+U on the 4f shell, starting from the crystal as relaxed in r²SCAN", "program": "our DFT code", "settings": {"U": 5, "valence": 3}, "run_in": "r²SCAN+U, with Ce³⁺ and U = 5 eV", "in_general": "The crystal is recalculated, unmoved, with U on the 4f electrons, their spins usually parallel, without spin–orbit coupling or multiplets. Gaps are mostly too narrow: at U = 5 eV, EuO gets 0.3 eV in its measured cell, against 0.9 measured (Steeneken, arXiv:1203.6771), and less if relaxed without U. Trivalent ions' 4f levels lie 1.5 to 2.5 eV too low against anions' states, which widens Ce³⁺'s gaps. Our DFT code or VASP gives the states and their weights on the 4f shell, and our own scripts steer the shell to its valence and read the levels from those weights.", "caveats": ["The U of 5 eV was chosen here among published values, partly by the measured gaps of the lanthanides' sesquioxides, which may have included this crystal."]}, "notes": ["Which orbitals are filled was chosen by a search in PBEsol+U, which doesn't prove that no filling is lower."], "values": {"band_gap_with_the_4f_electrons_by_r²SCAN+U_in_eV": 0, "position_of_the_highest_filled_4f_level_by_r²SCAN+U_in_eV": -0.9, "position_of_the_lowest_empty_4f_level_by_r²SCAN+U_in_eV": 4.5, "whether_the_4f_shell_keeps_its_valence_in_r²SCAN+U": true}, "structure": {"cell": {"a": 5.08}, "sites": [["Ce", "4a", 0, 0, 0], ["N", "4b", 0.5, 0.5, 0.5]], "relaxed_in": "r²SCAN", "starting_structure": "a measured one from the Crystallography Open Database"}, "notes_on_the_results": {"notes": ["4f levels: our DFT code calculated the crystal again in r²SCAN+U, with U − J = 5 eV on Ce's 4f electrons, which are in the valence, without spin–orbit coupling and without moving an atom. It started Ce as Ce³⁺, 4f¹, with all 4f spins parallel.", "The shell keeps that count. Its empty orbitals take 0.14 electrons more, by mixing with the neighbours' states.", "The highest filled 4f level is centred 0.9 eV below the Fermi level, and the lowest empty one 4.5 eV above the Fermi level.", "Band gap with the 4f electrons: none.", "The spin moment on Ce is 0.94 μB, and the net spin moment 1.01 μB per formula unit. By Hund's rules the free ion has an orbital moment too, which is left out here, and which opposes the spin, for J = 5/2 and gJ = 2.14 μB."]}, "run_times": {"this_calculation": ["Our DFT code, r²SCAN+U ground state, after a search of 4f occupations in PBEsol+U (2 atoms, 432 k-points, spin-polarised): 7 s on 16 vCPUs (Intel Xeon)."]}}